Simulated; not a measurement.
{"formula": "CuMn2Br6", "space_group": "Ibam", "property": "altermagnetism and spin splitting", "method": {"name": "r²SCAN+U+rVV10 (U = 1.7 eV on Mn)", "program": "dft", "known_error": "Its classing of a given order agreed with a second analysis for all 137 antiferromagnets in our tests, so it is as sure as the calculated order and structure."}, "notes": ["In the calculated order, spins are opposed in all of the Mn–Mn pairs at 3.83 Å and in none at 5.02 Å. The real crystal's pattern can be another.", "The remaining notes are on the crystal's structure and ground state.", "r²SCAN binds monovalent Cu in halides too weakly against divalent Cu and the metal, by 0.3 to 0.5 eV for each Cu atom in our tests against measurement. So it makes the real CuCl, CuBr and CuI unstable, and halides with less Cu too stable.", "r²SCAN+U+rVV10 can choose the wrong magnetic order, or give one to a crystal that really has none."], "caution": "The crystal's structure or ground state is in some doubt; see the notes after the results.", "structure": {"cell": {"a": 6.631, "b": 13.614, "c": 11.873}, "sites": [["Cu", "4a", 0, 0, 0.25], ["Mn", "8j", 0.0857, 0.1796, 0], ["Br", "8j", 0.2138, 0.355, 0], ["Br", "16k", 0.2434, 0.1117, 0.1753]], "relaxed_in": "r²SCAN+U+rVV10 (U = 1.7 eV on Mn)", "starting_structure": "a calculated one from the Alexandria database"}, "values": {"is_altermagnet": false, "largest_spin_moment_within_a_sphere_μB": 4.39, "best_other_order_less_best_altermagnet_meV_per_magnetic_atom": -41}, "ground_state": {"method": "r²SCAN+U+rVV10", "program": "dft", "energy_above_hull_meV_per_atom": 106, "magnetic_order": "antiferromagnetic"}, "notes_on_the_results": {"notes": ["It isn't an altermagnet, since a translation takes one spin's atoms to the other's, which makes the two spins' bands the same at every k-point. Of the orders that were searched, the best altermagnet lies 41 meV per Mn higher. That compares the best order of each sort on the structure and k-points of the search's rougher runs, and so leaves out what each gains by relaxing.", "The remaining notes are on the crystal's structure and ground state.", "The crystal's relaxation moved far from the starting structure.", "The crystal's relaxation began in space group C2/c with 18 atoms in the primitive cell, and ended within 0.03 Å of the higher symmetry of space group Ibam.", "The crystal has moments on Cu, which has no U, and in our tests on such compounds the gap in r²SCAN+U+rVV10 was typically a third of HSE06's."]}}